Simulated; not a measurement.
{"formula": "ZrAl3", "space_group": "I4/mmm", "property": "relaxed structure and ground state", "method": {"name": "r²SCANh", "program": "dft", "in_general": "The crystal is relaxed with density functional theory in a plane-wave PAW code, using r²SCANh, a hybrid of r²SCAN with a tenth of exact exchange, with spin. DFT starts from a learned potential's guess (PET-MAD or PET-OMat) where that lies near the starting structure, and from the starting structure too where the guess goes far. A few collinear magnetic orders are tried wherever a moment survives, and the relaxation keeps the starting symmetry unless such an order lowers it. All this is at 0 K, for perfectly ordered crystals, without zero-point energy, spin–orbit coupling, a Hubbard U or long-range dispersion forces. Here r²SCAN relaxes each crystal first and searches its magnetic orders. r²SCANh then relaxes it again on a coarser k-mesh, and its energy is corrected to the usual mesh by the change that r²SCAN shows between the two. That leaves an error of about 2 meV per atom in an insulator, and up to 20 in a metal. Where both functionals give a crystal no moments and a gap of over 0.15 eV, and r²SCAN shows that the coarser mesh displaces its structure, that is corrected in the same way."}, "notes": ["r²SCANh began from r²SCAN's result, and ran on a coarser k-mesh. Its energy is corrected to the usual mesh by the change that r²SCAN shows between the two, which in a metal leaves it uncertain by 5 to 20 meV per atom."], "structure": {"cell": {"a": 3.996, "c": 17.198}, "sites": [["Zr", "4e", 0, 0, 0.1185], ["Al", "4c", 0, 0.5, 0], ["Al", "4d", 0, 0.5, 0.25], ["Al", "4e", 0, 0, 0.3744]], "relaxed_in": "r²SCANh", "starting_structure": "a measured one from the Crystallography Open Database", "before_relaxation": {"space_group": "I4/mmm", "cell": {"a": 3.999, "c": 17.283}, "sites": [["Zr", "4e", 0, 0, 0.1189], ["Al", "4c", 0, 0.5, 0], ["Al", "4d", 0, 0.5, 0.25], ["Al", "4e", 0, 0, 0.375]]}}, "values": {"volume_Å3_per_atom": 17.17, "density_g_per_cm3": 4.16, "formation_energy_eV_per_atom": -0.556, "band_gap_eV": 0.0, "magnetic_order": "none"}, "measured": ["Measured at an unlisted temperature: a = 3.999 Å and c = 17.283 Å (Ma et al., Acta Crystallographica B, 1992; COD 2100751). The relaxed volume is 0.6% smaller. In the measured cell, the relaxed fractional coordinates put every atom within 0.01 Å of its measured place."], "notes_on_the_results": {"notes": ["Relaxed ZrAl₃: space group I4/mmm, 8 atoms in the primitive cell, 17.17 Å³ per atom, 4.16 g/cm³", "Neighbours: Zr has 12 Al (4 at 2.83, 4 at 2.85 and 4 at 3.02 Å) [cuboctahedron]. Al1 has 8 Al (4 at 2.83 and 4 at 2.94 Å) and 4 Zr at 2.85 Å [cuboctahedron]. Al2 has 8 Al (4 at 2.83 and 4 at 2.93 Å) and 4 Zr at 3.02 Å [cuboctahedron]. Al3 has 4 Zr at 2.83 Å and 8 Al (4 at 2.93 and 4 at 2.94 Å) [cuboctahedron]. The shortest Zr–Zr distance is 4.00 Å.", "Formation energy: −0.556 eV per atom, from ω-Zr (space group P6/mmm; r²SCANh puts this form 13 meV per atom lower than hcp Zr) and fcc Al (space group Fm-3m).", "Magnetism: no moments.", "r²SCAN had relaxed the crystal to 17.23 Å³ per atom.", "Band gap (r²SCANh): none, so it is a metal."]}, "run_times": {"this_calculation": ["r²SCAN single point, 6 runs (8 atoms): from 3 s (64 k-points, spin-polarised) to 10 s (675 k-points) on 4 vCPUs, summing to 34 s.", "r²SCAN relaxation (8 atoms, 243 k-points, 5 steps): 6 s on 4 vCPUs (Intel Xeon 6975P-C).", "r²SCANh relaxation (8 atoms, 72 k-points, 4 steps): 91 s on 16 vCPUs (Intel Xeon).", "Together these used 27 vCPU-minutes."]}}